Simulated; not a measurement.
{"formula": "Yb2Cu(BO3)2", "space_group": "C2/m", "property": "magnetic ground state among collinear orders", "method": {"name": "r²SCAN", "program": "dft", "known_error": "On compounds of Ce, Yb and the actinides in our tests, it told rightly whether a magnet has a net moment or is an antiferromagnet in 29 of 41, and gave moments to 30 of 43 that have no magnetic order. Its competing phases and elements may have used any of our builds. Put on one zero, their energies agreed within 0.13 meV per atom in nine of ten, but about one magnetic run in fifty ended in another state."}, "notes": ["The moments are spins alone, and a site's is that within a sphere whose radius is about 0.4 of its atom's shortest bond.", "The values with spin–orbit coupling rest on a further run, with no atom moved and the spins started along c. All the others leave it out.", "r²SCAN binds trivalent Yb too weakly, by about 0.6 eV for each Yb atom beyond its usual error, and divalent YbCl₂ by 0.4, in our tests against measurement. It also puts Yb's filled 4f levels too high, which narrows the gap of a compound of divalent Yb or closes it. r²SCAN binds monovalent Cu in oxides too weakly against divalent Cu and the metal, by about 0.1 eV for each Cu atom in our test against measurement. So it makes Cu₂O unstable against CuO and Cu, though the real one is stable.", "r²SCAN can give a metal moments that are too large, or that the real one lacks, and can choose the wrong order."], "caution": "Some of these results are doubtful; see the notes after them.", "values": {"magnetic_order": "ferromagnetic", "kind_of_order_is_decided_in_this_method": false, "net_moment_μB_per_formula_unit": 1.0, "magnetisation_T": 0.099, "site_moments_μB": {"Yb": 0.43, "Cu": 0.11}, "spin_polarisation_at_fermi_level_percent": -100, "whole_band_gap_of_the_insulating_spin_eV": 1.95, "with_spin_orbit": {"sizes_of_spin_moments_μB": {"Yb": 0.32}, "net_spin_moment_μB_per_formula_unit": 0.75}, "without_it_on_the_same_k_points": {"sizes_of_spin_moments_μB": {"Yb": 0.43}, "net_spin_moment_μB_per_formula_unit": 1.0}, "list_of_orders": [{"order": "parallel spins", "energy_meV_per_magnetic_atom": 0}, {"order": "spins opposed in all of the Yb–Yb pairs at 3.45 Å, all at 3.72 Å, none at 4.00 Å, none at 4.94 Å and none at 5.23 Å", "energy_meV_per_magnetic_atom": 1.6}, {"order": "spins opposed in none of the Yb–Yb pairs at 3.45 Å, none at 3.72 Å, all at 4.00 Å, none at 4.94 Å and none at 5.23 Å", "energy_meV_per_magnetic_atom": 1.8}, {"order": "spins opposed in all of the Yb–Yb pairs at 3.45 Å, all at 3.72 Å, all at 4.00 Å, none at 4.94 Å and none at 5.23 Å", "energy_meV_per_magnetic_atom": 2.0}, {"order": "spins opposed in all of the Yb–Yb pairs at 3.45 Å, none at 3.72 Å, all at 4.00 Å, none at 4.94 Å and all at 5.23 Å", "energy_meV_per_magnetic_atom": 3.0}]}, "structure": {"cell": {"a": 9.228, "b": 4.936, "c": 5.702, "beta": 114.77}, "sites": [["Yb", "4i", 0.2012, 0, 0.7], ["Cu", "2a", 0, 0, 0], ["B", "4i", 0.4853, 0, 0.2581], ["O", "4i", 0.3232, 0, 0.1491], ["O", "8j", 0.0729, 0.2627, 0.3133]], "relaxed_in": "r²SCAN", "starting_structure": "a calculated one from the Alexandria database"}, "ground_state": {"method": "r²SCAN", "program": "dft", "energy_above_hull_meV_per_atom": 211}, "notes_on_the_results": {"notes": ["By their coarse meshes of k-points, the list's energies can be several meV off.", "The polarisation is averaged over about 0.1 eV, and is negative since it favours the minority spin.", "The magnetic order is undecided, since the lowest states are too close to rank with confidence. One of them has opposed spins and no net moment, and the values are for another. The pairs that O bridges at over 140° are Yb–O–Yb at 5.23 Å (177°).", "This is the lowest state found from 13 collinear starts. The list's distances and energies, per Yb, are from rougher runs with fewer k-points, on the structure relaxed from parallel spins. With the full k-points, and relaxed only where that promised a gain, the best other state lies 1.6 meV per Yb higher. The list leaves out further states, from +2.5 up.", "The ground state's Fermi level lies about 0.1 eV below a gap of about 1.6 eV, with 1 hole between them for every 11 atoms. It is a half-metal, with its gap in the majority spin.", "With an open 4f shell on Yb, the crystal may really have a gap: in our tests r²SCAN left none in NaYbS₂, to which HSE06 gave 2.2 eV."]}}